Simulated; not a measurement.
{"material": "Fm-3m NbN(100) on P-62m TaN(11-20)", "family": "joints between two conductors", "design": {"substrate": "TaN", "film": "NbN", "fit": 1}, "method": "One abrupt interface between two stoichiometric slabs in vacuum, at 0 K, with the film strained to the substrate. Indices are on the axes of each space group's standard setting. Each crystal was relaxed beforehand in r²SCAN+rVV10 in VASP. The learned potential PET-MAD ranked its faces and endings, and with D3 chose the arrangement, and but for magnetic metals and some other magnets set the film's thinning and inner displacements and each slab's far face, which DFT holds as they are. r²SCAN+rVV10 in our DFT code (PAW, 480 eV, dipole correction) relaxed up to 6 Å on each side of the interface, and the same atoms of each slab alone, for up to three pairs of endings. The values are those of the pair with the highest work of separation less the cost of its two cuts, which is the potential's. That pair's bare substrate is then looked up in a table, made once beforehand, of the slabs that this library's calculations relaxed for the same cut of that face. The lowest in the same cell and on the same k-mesh is taken, unless one on another mesh, or in a smaller cell that tiles this one, is clearly lower. Any with more paired anions is passed over. The table's slab is run as it stands, in this cell and on this k-mesh, and here it's 0.43 J/m² lower than the search's own. So the work of separation, the substrate's bare levels and the contact potential are that slab's. The bare film is the search's own, and may not be its lowest.", "check_against_measurements": {"summary": "The works were compared with published values for 30 pairs. The 6 pairs of solid elements, whose values rest on estimated surface energies, were 0.27 J/m² off (root mean square), but the 24 of a metal on a carbide, nitride or boride, mostly measured as liquid drops and then raised by 28% (the median by which the solid metals' calculated surface energies exceed their liquids' measured surface tensions), were 1.3 J/m² too high on average, and their differences hardly beat predicting none (1.15 against 1.26 J/m²). The work functions of 41 faces, nearly all of elements, were 0.31 eV off, and 0.11 eV too low on average. Works between other compounds, and the distance, are unchecked. About a fifth of the library was added after this comparison: most of its magnets, ordered alloys and semimetals, every crystal of over 24 atoms, and those with Pr, Nd or a noble gas.", "properties": {"work of separation": {"bar": "missed, with an error in a change of 1.18 J/m², against a bar of 0.45 and 1.44 for predicting no change", "least_change_taken_as_resolved": "1.45 J/m²"}, "contact potential": {"bar": "missed, with an error in a change of 0.41 eV, against a bar of 0.30 and 0.82 for predicting no change", "least_change_taken_as_resolved": "0.45 eV"}}}, "warnings": ["Nothing tests how far the two crystals would react in time, or whether this interface could be grown. Other faces, endings or oxygen contents can give very different values."], "caution": "Some of these results are doubtful; see the notes after them.", "substrate": {"formula": "TaN", "space_group": "P-62m", "lattice_lengths_A": [5.193, 5.193, 2.905], "face": "(11-20)", "cells_in_the_ending": 1, "outer_planes_before_relaxing": "N₂, N at 0.5 Å, Ta₃ at 1.0 Å, N₂ at 2.6 Å", "on_the_relaxed_bare_face": "each element's outermost atom lies at a depth of 0.0 Å for N and 0.6 Å for Ta", "bare_work_function_eV": 5.08}, "film": {"formula": "NbN", "space_group": "Fm-3m", "lattice_lengths_A": [4.404, 4.404, 4.404], "face": "(100)", "cells_in_the_ending": 1, "outer_planes_before_relaxing": "NbN, NbN at 2.2 Å", "on_the_relaxed_bare_face": "each element's outermost atom lies at a depth of 0.0 Å for N and 0.3 Å for Nb", "note": "The lattice lengths are the unstrained crystal's, and the bare levels the strained film's.", "bare_work_function_eV": 3.07}, "fit": "8 cells of NbN(100) on 3 of TaN(11-20), with [010] along [0001], in 78.4 Å² and 186 atoms; the film is strained by +2.1% and −1.1% in the plane and +0.1% along its normal", "values": {"work_of_separation_J_per_m2": 2.0, "shortest_distance_across_A": 2.03, "contact_potential_eV": -2.01}, "standard_errors": {}, "definitions": {"work_of_separation_J_per_m2": "The energy to part the interface into two relaxed slabs, with the film still strained.", "shortest_distance_across_A": "The shortest distance between an atom of the substrate and one of the film.", "contact_potential_eV": "The film's work function less the substrate's, on the bare faces that join."}, "search": ["the learned potential PET-MAD, with D3's dispersion, relaxed 32 placings, and has a work of separation of 2.33 J/m² for this one, against its own bare slabs", "TaN ends, before relaxing and in one cell of its face, in N₂, N at 0.5 Å, Ta₃ at 1.0 Å, N₂ at 2.6 Å", "NbN ends, before relaxing and in one cell of its face, in NbN, NbN at 2.2 Å"], "other_endings": [], "bonding": "shortest distance across 2.03 Å (Nb–N, the film's atom first); contacts within 1.17 times their covalent radii and 0.7 Å of both atoms' shortest: Nb–N 11.5 per nm² at 2.03–2.67 Å, Nb–Ta 3.8 per nm² at 3.18–3.24 Å", "structure": {"cell_A": [[8.715, 0.0, 0.0], [0.0, 8.994, 0.0], [0.0, 0.0, 38.4]], "symbols": "Ta Ta Ta N N N Ta Ta Ta N N N Ta Ta Ta N N N Ta Ta Ta N N N Ta Ta Ta N N N Ta Ta Ta N N N Ta Ta Ta N N N Ta Ta Ta N N N Ta Ta Ta N N N Ta Ta Ta N N N Ta Ta Ta N N N Ta Ta Ta N N N Ta Ta Ta N N N Ta Ta Ta N N N Ta Ta Ta N N N Nb N Nb N Nb N Nb N Nb N Nb N Nb N Nb N Nb N Nb N Nb N Nb N Nb N Nb N Nb N Nb N Nb N Nb N Nb N Nb N Nb N Nb N Nb N Nb N Nb N Nb N Nb N Nb N Nb N Nb N Nb N Nb N Nb N Nb N Nb N Nb N Nb N Nb N Nb N Nb N Nb N Nb N Nb N Nb N Nb N Nb N Nb N Nb N", "substrate_atoms": 90, "positions_from_the_learned_potential_A": [[0.0, 0.01, 6.86], [1.45, 6.02, 7.21], [1.45, 3.0, 7.21], [0.0, 4.51, 7.11], [8.71, 7.41, 8.05], [0.0, 1.61, 8.05], [8.71, 4.5, 9.49], [1.46, 1.49, 9.65], [1.45, 7.51, 9.65], [0.0, 0.0, 10.22], [0.0, 2.79, 10.6], [0.0, 6.21, 10.6], [0.0, 0.0, 12.21], [1.45, 6.0, 12.21], [1.45, 3.0, 12.21], [0.0, 4.5, 12.77], [0.0, 7.23, 13.23], [0.0, 1.77, 13.23], [0.0, 4.48, 14.81], [1.45, 1.49, 14.83], [1.45, 7.49, 14.82], [8.71, 8.99, 15.42], [8.71, 2.73, 15.83], [8.71, 6.23, 15.79], [8.69, 8.91, 17.48], [1.44, 6.0, 17.37], [1.46, 2.96, 17.4], [0.03, 4.5, 18.08], [8.62, 7.06, 18.41], [8.71, 1.74, 18.36], [2.91, 0.01, 6.86], [4.36, 6.02, 7.21], [4.36, 3.0, 7.21], [2.91, 4.51, 7.11], [2.9, 7.41, 8.05], [2.91, 1.61, 8.05], [2.9, 4.5, 9.49], [4.36, 1.49, 9.65], [4.36, 7.51, 9.65], [2.91, 0.0, 10.22], [2.91, 2.79, 10.6], [2.91, 6.21, 10.6], [2.9, 0.0, 12.21], [4.36, 6.0, 12.21], [4.36, 3.0, 12.21], [2.9, 4.5, 12.77], [2.9, 7.23, 13.23], [2.9, 1.77, 13.23], [2.9, 4.49, 14.81], [4.36, 1.49, 14.82], [4.35, 7.5, 14.82], [2.91, 8.99, 15.46], [2.91, 2.73, 15.81], [2.9, 6.24, 15.79], [2.91, 0.05, 17.51], [4.35, 6.01, 17.37], [4.38, 3.0, 17.37], [2.9, 4.44, 18.05], [2.89, 7.24, 18.36], [3.0, 1.88, 18.42], [5.81, 0.01, 6.86], [7.26, 6.02, 7.21], [7.26, 3.0, 7.21], [5.81, 4.51, 7.11], [5.81, 7.41, 8.05], [5.81, 1.61, 8.05], [5.81, 4.5, 9.49], [7.26, 1.49, 9.65], [7.26, 7.51, 9.65], [5.81, 0.0, 10.22], [5.81, 2.79, 10.6], [5.81, 6.21, 10.6], [5.81, 0.0, 12.21], [7.26, 6.0, 12.21], [7.26, 3.0, 12.21], [5.81, 4.5, 12.77], [5.81, 7.23, 13.23], [5.81, 1.77, 13.23], [5.81, 4.49, 14.8], [7.26, 1.49, 14.83], [7.26, 7.49, 14.81], [5.81, 8.99, 15.41], [5.83, 2.74, 15.81], [5.8, 6.24, 15.79], [5.83, 8.92, 17.47], [7.25, 5.92, 17.36], [7.27, 2.93, 17.42], [5.77, 4.51, 18.08], [5.87, 7.07, 18.42], [5.8, 1.76, 18.33], [4.97, 3.23, 31.27], [4.97, 5.48, 31.54], [4.96, 5.48, 29.35], [4.96, 3.23, 29.16], [4.96, 3.23, 27.0], [4.96, 5.47, 27.0], [4.97, 5.33, 24.74], [4.97, 3.07, 24.87], [4.94, 3.36, 22.65], [4.98, 5.58, 22.5], [5.15, 5.54, 20.0], [4.97, 3.33, 20.52], [0.61, 3.23, 31.27], [0.61, 5.48, 31.54], [0.61, 5.48, 29.35], [0.61, 3.23, 29.16], [0.6, 3.23, 27.0], [0.6, 5.47, 27.0], [0.63, 5.33, 24.76], [0.62, 3.06, 24.88], [0.64, 3.37, 22.68], [0.62, 5.57, 22.53], [0.54, 5.53, 20.0], [0.63, 3.32, 20.56], [2.79, 0.98, 31.27], [2.79, 3.23, 31.54], [2.79, 3.23, 29.35], [2.78, 0.99, 29.16], [2.78, 0.98, 27.0], [2.78, 3.23, 27.0], [2.8, 3.42, 24.79], [2.79, 1.19, 24.91], [2.8, 0.88, 22.72], [2.79, 3.16, 22.56], [2.78, 3.42, 20.06], [2.75, 0.87, 20.67], [4.97, 7.72, 31.27], [4.97, 0.98, 31.54], [4.96, 0.99, 29.35], [4.96, 7.73, 29.16], [4.96, 7.72, 27.0], [4.96, 0.98, 27.0], [4.97, 0.83, 24.77], [4.98, 7.56, 24.89], [4.99, 7.84, 22.69], [4.96, 1.08, 22.52], [4.85, 1.06, 20.04], [4.95, 7.82, 20.61], [7.15, 0.98, 31.27], [7.15, 3.23, 31.54], [7.14, 3.23, 29.35], [7.14, 0.99, 29.16], [7.14, 0.98, 27.0], [7.14, 3.23, 27.0], [7.16, 3.42, 24.78], [7.15, 1.18, 24.89], [7.13, 0.84, 22.71], [7.15, 3.1, 22.63], [7.15, 3.22, 20.57], [7.15, 0.97, 20.62], [0.61, 7.72, 31.27], [0.61, 0.98, 31.54], [0.61, 0.99, 29.35], [0.61, 7.73, 29.16], [0.6, 7.72, 27.0], [0.6, 0.98, 27.0], [0.61, 0.83, 24.77], [0.62, 7.56, 24.9], [0.59, 7.83, 22.71], [0.6, 1.07, 22.55], [0.63, 1.04, 20.16], [0.65, 7.81, 20.64], [2.79, 5.48, 31.27], [2.79, 7.73, 31.54], [2.79, 7.73, 29.35], [2.78, 5.48, 29.16], [2.78, 5.47, 27.0], [2.78, 7.72, 27.0], [2.8, 7.91, 24.8], [2.8, 5.68, 24.88], [2.8, 5.38, 22.68], [2.79, 7.63, 22.62], [2.81, 7.69, 20.36], [2.8, 5.49, 20.57], [7.15, 5.48, 31.27], [7.15, 7.73, 31.54], [7.14, 7.73, 29.35], [7.14, 5.48, 29.16], [7.14, 5.47, 27.0], [7.14, 7.72, 27.0], [7.16, 7.91, 24.8], [7.16, 5.67, 24.87], [7.16, 5.38, 22.65], [7.15, 7.64, 22.56], [7.19, 7.86, 19.99], [7.18, 5.46, 20.52]], "relaxed_positions_A": [[0.0, 0.01, 6.86], [1.45, 6.02, 7.21], [1.45, 3.0, 7.21], [0.0, 4.51, 7.11], [8.71, 7.41, 8.05], [0.0, 1.61, 8.05], [8.71, 4.5, 9.49], [1.46, 1.49, 9.65], [1.45, 7.51, 9.65], [0.0, 0.0, 10.22], [0.0, 2.79, 10.6], [0.0, 6.21, 10.6], [0.0, 0.0, 12.21], [1.45, 6.0, 12.21], [1.45, 3.0, 12.21], [0.0, 4.5, 12.77], [0.0, 7.23, 13.23], [0.0, 1.77, 13.23], [0.0, 4.49, 14.8], [1.45, 1.5, 14.81], [1.46, 7.5, 14.83], [8.72, 8.99, 15.36], [8.71, 2.73, 15.81], [8.72, 6.25, 15.8], [8.7, 8.98, 17.42], [1.43, 6.02, 17.43], [1.45, 3.01, 17.37], [0.0, 4.51, 18.03], [8.63, 7.16, 18.34], [8.74, 1.79, 18.37], [2.91, 0.01, 6.86], [4.36, 6.02, 7.21], [4.36, 3.0, 7.21], [2.91, 4.51, 7.11], [2.9, 7.41, 8.05], [2.91, 1.61, 8.05], [2.9, 4.5, 9.49], [4.36, 1.49, 9.65], [4.36, 7.51, 9.65], [2.91, 0.0, 10.22], [2.91, 2.79, 10.6], [2.91, 6.21, 10.6], [2.9, 0.0, 12.21], [4.36, 6.0, 12.21], [4.36, 3.0, 12.21], [2.9, 4.5, 12.77], [2.9, 7.23, 13.23], [2.9, 1.77, 13.23], [2.9, 4.51, 14.81], [4.36, 1.5, 14.81], [4.35, 7.5, 14.82], [2.9, 9.0, 15.41], [2.91, 2.74, 15.78], [2.91, 6.26, 15.85], [2.9, 0.07, 17.49], [4.38, 6.02, 17.43], [4.36, 3.01, 17.36], [2.9, 4.44, 18.04], [2.91, 7.23, 18.4], [2.91, 1.93, 18.35], [5.81, 0.01, 6.86], [7.26, 6.02, 7.21], [7.26, 3.0, 7.21], [5.81, 4.51, 7.11], [5.81, 7.41, 8.05], [5.81, 1.61, 8.05], [5.81, 4.5, 9.49], [7.26, 1.49, 9.65], [7.26, 7.51, 9.65], [5.81, 0.0, 10.22], [5.81, 2.79, 10.6], [5.81, 6.21, 10.6], [5.81, 0.0, 12.21], [7.26, 6.0, 12.21], [7.26, 3.0, 12.21], [5.81, 4.5, 12.77], [5.81, 7.23, 13.23], [5.81, 1.77, 13.23], [5.81, 4.49, 14.8], [7.26, 1.5, 14.81], [7.26, 7.49, 14.8], [5.81, 8.99, 15.36], [5.82, 2.73, 15.81], [5.8, 6.25, 15.8], [5.82, 8.98, 17.41], [7.26, 5.97, 17.35], [7.26, 2.98, 17.42], [5.8, 4.51, 18.03], [5.89, 7.17, 18.34], [5.78, 1.8, 18.37], [5.07, 3.28, 31.27], [5.07, 5.53, 31.55], [5.07, 5.54, 29.35], [5.06, 3.29, 29.17], [5.06, 3.28, 27.01], [5.06, 5.53, 27.01], [5.19, 5.37, 24.83], [4.96, 3.11, 24.91], [5.05, 3.4, 22.76], [5.06, 5.64, 22.61], [5.23, 5.45, 20.46], [5.03, 3.36, 20.57], [0.71, 3.28, 31.27], [0.71, 5.53, 31.55], [0.71, 5.54, 29.35], [0.71, 3.29, 29.17], [0.71, 3.28, 27.01], [0.71, 5.53, 27.01], [0.8, 5.37, 24.84], [0.61, 3.11, 24.9], [0.79, 3.38, 22.76], [0.74, 5.62, 22.61], [0.57, 5.49, 20.44], [0.77, 3.37, 20.56], [2.89, 1.03, 31.27], [2.89, 3.28, 31.55], [2.89, 3.29, 29.35], [2.89, 1.04, 29.17], [2.88, 1.03, 27.01], [2.88, 3.28, 27.01], [2.78, 3.47, 24.84], [2.79, 1.21, 24.92], [2.92, 0.97, 22.77], [2.9, 3.23, 22.55], [2.88, 3.36, 20.1], [2.9, 1.06, 20.69], [5.07, 7.78, 31.27], [5.07, 1.04, 31.55], [5.07, 1.04, 29.35], [5.06, 7.79, 29.17], [5.06, 7.78, 27.01], [5.06, 1.03, 27.01], [4.97, 0.88, 24.79], [5.17, 7.61, 24.9], [5.11, 7.93, 22.74], [5.08, 1.14, 22.54], [5.07, 1.06, 20.15], [5.06, 7.91, 20.65], [7.25, 1.03, 31.27], [7.25, 3.28, 31.55], [7.24, 3.29, 29.35], [7.24, 1.04, 29.17], [7.24, 1.03, 27.01], [7.24, 3.28, 27.01], [7.13, 3.47, 24.84], [7.14, 1.21, 24.89], [7.26, 0.9, 22.73], [7.26, 3.17, 22.69], [7.26, 3.49, 20.62], [7.26, 0.98, 20.63], [0.71, 7.78, 31.27], [0.71, 1.04, 31.55], [0.71, 1.04, 29.35], [0.71, 7.79, 29.17], [0.71, 7.78, 27.01], [0.71, 1.03, 27.01], [0.59, 0.87, 24.81], [0.81, 7.61, 24.9], [0.67, 7.93, 22.74], [0.71, 1.12, 22.56], [0.7, 1.04, 20.16], [0.74, 7.89, 20.65], [2.89, 5.53, 31.27], [2.89, 7.78, 31.55], [2.89, 7.79, 29.35], [2.89, 5.54, 29.17], [2.88, 5.53, 27.01], [2.88, 7.78, 27.01], [3.0, 7.95, 24.82], [3.0, 5.71, 24.87], [2.89, 5.42, 22.71], [2.9, 7.75, 22.58], [2.91, 7.91, 20.32], [2.9, 5.47, 20.63], [7.25, 5.53, 31.27], [7.25, 7.78, 31.55], [7.24, 7.79, 29.35], [7.24, 5.54, 29.17], [7.24, 5.53, 27.01], [7.24, 7.78, 27.01], [7.34, 7.93, 24.84], [7.34, 5.69, 24.77], [7.26, 5.46, 22.54], [7.26, 7.71, 22.57], [7.25, 7.92, 19.87], [7.25, 5.73, 20.38]], "largest_force_eV_per_A": 0.065}, "notes_on_the_results": {"warnings": ["Alone, the slab of TaN has rearranged, moving an atom of Ta by 1.5 Å. Its bare levels are that slab's, and the work is measured against it.", "The method joins the film to the table's slab again only where under 0.5 J/m² of work is left, so this joined cell is the search's own, and may not be the lowest. A lower one would have a higher work, and could have another line-up and dipole.", "The comparison with measurements had each search's own bare slabs and joined cell, so it doesn't test a work that is found this way."]}, "run_times": ["structure search with the learned potential PET-MAD and D3 (186 atoms): 269 s on 16 vCPUs (AMD EPYC).", "r²SCAN+rVV10 relaxation of a slab in our DFT code, 4 runs (90 to 186 atoms): 95 to 864 s each on 16 vCPUs (AMD EPYC, Intel Xeon).", "r²SCAN+rVV10 single point of a slab in our DFT code, 3 runs (90 to 186 atoms): 84 to 320 s each on 16 vCPUs (AMD EPYC, Intel Xeon).", "r²SCAN+rVV10 single point of the table's slab in our DFT code (90 atoms): 218 s on 16 vCPUs (Intel Xeon)."]}